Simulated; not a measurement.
{"formula": "Ba2LuAuO6", "space_group": "Fm-3m", "property": "effective masses", "method": {"name": "r²SCAN without spin–orbit coupling or phonons, as the bare bands' conductivity masses, averaged over each edge's carriers at 300 K", "program": "The DFT code and BoltzTraP2 26.3.1"}, "notes": ["The distance to the next band is the least at one k-point, among the states within 0.1 eV of the edge.", "Spin–orbit coupling on its heavy atoms can change the masses markedly.", "r²SCAN puts lutetium's filled 4f level too high, so it may form the valence top here or mix into it, where a real crystal's doesn't.", "Coordinates of k are in the reciprocal axes of the conventional cell.", "The remaining notes are on the crystal's structure and ground state.", "In our tests on compounds of Rh, Ir, Pd, Pt or Au with oxygen or a halogen, the gap in r²SCAN was typically 30 to 50% narrower than HSE06's, which may itself be too wide."], "caution": "Some of these results are doubtful; see the notes after them.", "structure": {"cell": {"a": 8.321}, "sites": [["Ba", "8c", 0.25, 0.25, 0.25], ["Lu", "4a", 0, 0, 0], ["Au", "4b", 0.5, 0.5, 0.5], ["O", "24e", 0.2595, 0, 0]], "relaxed_in": "r²SCAN", "starting_structure": "a calculated one from the Alexandria database"}, "values": {"electron_mass_mₑ": 0.53, "electron_density_of_states_mass_mₑ": 1.8, "effective_density_of_conduction_states_at_300_K_per_cm3": 6.2e+19, "conduction_bottom_at": "X", "distance_to_the_next_conduction_band_eV": 0.07, "hole_mass_mₑ": 4.8, "hole_density_of_states_mass_mₑ": 20, "effective_density_of_valence_states_at_300_K_per_cm3": 2.3e+21, "valence_top_at": "near k = (0.76, 0, 0)", "distance_to_the_next_valence_band_eV": 0.0}, "ground_state": {"method": "r²SCAN", "program": "dft", "energy_above_hull_meV_per_atom": 0, "magnetic_order": "none"}, "notes_on_the_results": {"notes": ["The valence band comes within 0.02 eV of its top at X too.", "Two bands meet at the valence top, to within 5 meV."], "on_the_method": {"known_error": "We have no test on bands as narrow as its holes', whose masses depend strongly on the functional, and whose real carriers often hop as small polarons."}}, "run_times": {"this_property": ["r²SCAN single point with band energies, 3 runs (10 atoms, 4×4×4 k-mesh): from 6 s (bands at 1 k-point) to 20 s (bands at 108 k-points) on 4 vCPUs (Intel Xeon), summing to 38 s.", "r²SCAN single point with band energies, 4 runs (10 atoms, 4×4×4 k-mesh): from 4 s (bands at 226 k-points) to 29 s (bands at 320 k-points) on 16 vCPUs, summing to 48 s.", "BoltzTraP2, band interpolation and Boltzmann transport (10 atoms, 8 bands, 574 irreducible k-points): 16 s on 4 vCPUs (AMD EPYC).", "Together these used 16 vCPU-minutes."]}}